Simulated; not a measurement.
{"formula": "YSc2PdO", "space_group": "P4/mmm", "property": "electric field gradients and quadrupole couplings", "method": {"name": "r²SCAN", "program": "dft", "known_error": "In our tests on 74 crystals, none a known magnet or with a U, 83 quadrupole couplings lay typically 10% from the measured ones, but small ones can be far off, and in four salts with nearly degenerate d orbitals Fe's Mössbauer splittings were mostly 1.6 to 3 times too large."}, "notes": ["The gradients are for atoms at rest. Vzz is the tensor's principal value of largest size. A coupling is the size of eQVzz/h, for the isotope's tabulated quadrupole moment Q (Stone, IAEA, INDC(NDS)-0833, 2021).", "The gradients are those of the magnetic state, whose order, uneven filling of the orbitals or slight distortion can give a site a gradient or an asymmetry that the structure's symmetry forbids. Where it makes a site's atoms differ, the largest is given. An NQR line leaves out the hyperfine field of that order, which would split it."], "caution": "Some of these results are doubtful; see the notes after them.", "structure": {"cell": {"a": 4.317, "c": 4.769}, "sites": [["Y", "1a", 0, 0, 0], ["Sc", "2e", 0, 0.5, 0.5], ["Pd", "1c", 0.5, 0.5, 0], ["O", "1b", 0, 0, 0.5]], "relaxed_in": "r²SCAN", "starting_structure": "a calculated one from the Alexandria database"}, "values": {"sites": {"Y": {"Vzz_1e21_V_per_m2": 0.32, "asymmetry": 0.0}, "Sc": {"Vzz_1e21_V_per_m2": -3.06, "asymmetry": 0.4, "Vzz_axis": "at right angles to c (towards a neighbouring O)", "isotope": "45Sc", "quadrupole_coupling_size_MHz": 16.3, "highest_NQR_line_MHz": 3.43}, "Pd": {"Vzz_1e21_V_per_m2": null}, "O": {"Vzz_1e21_V_per_m2": 0.46, "asymmetry": 0.0, "isotope": "17O", "quadrupole_coupling_size_MHz": 0.286, "highest_NQR_line_MHz": 0.086}}}, "ground_state": {"method": "r²SCAN", "program": "dft", "energy_above_hull_meV_per_atom": 113, "magnetic_order": "ferromagnetic", "kind_of_order_is_decided_in_this_method": false}, "notes_on_the_results": {"notes": ["In 10²¹ V/m², Vzz comes out as −7.23 (asymmetry 0.00) at Pd. That isn't given as a value, since it's what is left of large parts that cancel, on which our codes have disagreed.", "At Y and O, a coarser mesh of k-points may change the gradient by up to a quarter, or by 0.04 × 10²¹ V/m² where it is small.", "The remaining notes are on the crystal's structure and ground state.", "The magnetic order is undecided, since the lowest states are too close to rank with confidence. DFT often gives a metal weak moments that the real one lacks, so this one's may not be real."]}, "run_times": {"this_property": ["r²SCAN single point with electric field gradients (5 atoms, 4,312 k-points, spin-polarised): 27 s on 16 vCPUs (Intel Xeon).", "r²SCAN single point with electric field gradients (5 atoms, 2,178 k-points, spin-polarised): 35 s on 4 vCPUs (AMD EPYC).", "Together these used 9.5 vCPU-minutes."]}}